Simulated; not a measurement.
{"formula": "SrAgScS3", "space_group": "P2_1/m", "property": "Seebeck coefficient against doping and temperature", "of": {"carriers": "holes"}, "method": {"name": "Boltzmann equation at a constant relaxation time, on r²SCAN's bands with spin–orbit coupling", "program": "The DFT code and BoltzTraP2 26.3.1", "known_error": "In our tests on 18 doped crystals with gaps under 1 eV in r²SCAN, it missed 76 measured coefficients by 24 μV/K in the median, and nine in ten by under 100. Our checks add no k-points between the lines that a note describes, so a value can occasionally be off by several times what they show, above all where many bands cross near an edge, as in a supercell."}, "notes": ["Each mass is that of one parabolic band with as many holes and the same conductivity or Seebeck coefficient. Those are of the holes alone, and count the undoped crystal's own among them.", "While one sign of carrier conducts, the coefficient depends on how the relaxation time changes with energy, and not on its length. The second set of values has scattering in proportion to the density of states, which in doped crystals missed measurements by more, nearly always falling short, and sometimes had the wrong sign.", "The highest power factor is sought among the dopings of 10¹⁷ to 10²¹ per cm³ that give the coefficient the carriers' own sign, and leave the Fermi level within 0.5 eV of the gap.", "Doping only moves the Fermi level in the static crystal's bands, which is crude at 10²¹ per cm³. Phonon drag and polarons are left out, and whether the crystal can be so doped or so heated isn't calculated.", "The remaining notes are on the crystal's structure and ground state.", "r²SCAN puts Cu's and Ag's filled d levels too high, so such a compound's gap is typically 0.6 to 1.1 eV too narrow, and can close."], "caution": "Some of these results are doubtful; see the notes after them.", "structure": {"cell": {"a": 7.842, "b": 3.927, "c": 8.855, "beta": 106.18}, "sites": [["Ag", "2e", 0.1014, 0.25, 0.091], ["Sr", "2e", 0.2164, 0.25, 0.7491], ["Sc", "2e", 0.6764, 0.25, 0.6573], ["S", "2e", 0.1045, 0.25, 0.3717], ["S", "2e", 0.5519, 0.25, 0.3556], ["S", "2e", 0.7226, 0.25, 0.9664]], "relaxed_in": "r²SCAN", "starting_structure": "a calculated one from the Alexandria database"}, "values": {"net_doping_per_cm3": [1e+18, 1e+19, 1e+20, 1e+21], "seebeck_coefficient_microvolt_per_K": {"300 K": [524, 328, 152, 28], "600 K": [615, 418, 225, 54], "900 K": [523, 459, 264, 80]}, "seebeck_coefficient_with_scattering_by_density_of_states_microvolt_per_K": {"300 K": [462, 267, 96, 39], "600 K": [563, 366, 181, 61], "900 K": [346, 421, 234, 73]}, "seebeck_coefficient_by_axis_microvolt_per_K": {"best conducting": {"300 K": [528, 332, 156, 34], "600 K": [623, 425, 233, 59], "900 K": [579, 466, 270, 81]}, "second": {"300 K": [515, 319, 138, -23], "600 K": [587, 389, 193, -2], "900 K": [247, 419, 226, 55]}, "third": {"300 K": [502, 306, 121, -14], "600 K": [573, 375, 181, 17], "900 K": [389, 421, 230, 102]}}, "conductivity_over_relaxation_time_1e18_per_ohm_m_s": {"300 K": [0.033, 0.32, 3.0, 19], "600 K": [0.027, 0.27, 2.5, 18], "900 K": [0.027, 0.23, 2.2, 17]}, "conductivity_over_relaxation_time_by_axis_1e18_per_ohm_m_s": {"best conducting": {"300 K": [0.076, 0.75, 7.1, 52], "600 K": [0.065, 0.65, 6.3, 50], "900 K": [0.065, 0.58, 5.7, 46]}, "second": {"300 K": [0.016, 0.16, 1.4, 4.5], "600 K": [0.011, 0.11, 1.0, 3.9], "900 K": [0.012, 0.082, 0.76, 3.7]}, "third": {"300 K": [0.0059, 0.058, 0.48, 1.2], "600 K": [0.0037, 0.037, 0.32, 1.2], "900 K": [0.0034, 0.026, 0.24, 1.2]}}, "undoped_seebeck_coefficient_microvolt_per_K": {"600 K": -213, "900 K": -173}, "undoped_seebeck_coefficient_with_scattering_by_density_of_states_microvolt_per_K": {"600 K": -566, "900 K": -402}, "undoped_seebeck_coefficient_by_axis_microvolt_per_K": {"best conducting": {"600 K": 51, "900 K": 16}, "second": {"600 K": -672, "900 K": -522}, "third": {"600 K": -392, "900 K": -285}}, "undoped_conductivity_over_relaxation_time_1e18_per_ohm_m_s": {"600 K": 0.00037, "900 K": 0.016}, "undoped_conductivity_over_relaxation_time_by_axis_1e18_per_ohm_m_s": {"best conducting": {"600 K": 0.00068, "900 K": 0.029}, "second": {"600 K": 0.00036, "900 K": 0.015}, "third": {"600 K": 7.5e-05, "900 K": 0.0027}}, "undoped_carriers_of_each_sign_per_cm3": {"600 K": 5300000000000000.0, "900 K": 2.5e+17}, "fermi_level_below_the_valence_band_top_eV": {"300 K": [-0.09, -0.03, 0.05, 0.23], "600 K": [-0.25, -0.13, 0.0, 0.23], "900 K": [-0.42, -0.24, -0.06, 0.22]}, "conductivity_mass_in_electron_masses": {"300 K": [0.87, 0.87, 0.95, 1.5], "600 K": [1.1, 1.1, 1.1, 1.5], "900 K": [1.2, 1.2, 1.3, 1.7]}, "seebeck_mass_in_electron_masses": {"300 K": [1.3, 1.3, 1.3, 0.94], "600 K": [1.3, 1.3, 1.3, 0.9], "900 K": [1.2, 1.2, 1.2, 0.92]}, "highest_power_factor_over_relaxation_time_1e10_W_per_m_K2_s": {"300 K": 6.9, "600 K": 14, "900 K": 19}, "doping_at_that_power_factor_per_cm3": {"300 K": 1e+20, "600 K": 2e+20, "900 K": 3e+20}, "seebeck_coefficient_at_that_power_factor_microvolt_per_K": {"300 K": 140, "600 K": 168, "900 K": 178}, "gap_of_these_bands_eV": 0.99}, "ground_state": {"method": "r²SCAN", "program": "dft", "energy_above_hull_meV_per_atom": 45, "magnetic_order": "none"}, "notes_on_the_results": {"notes": ["The undoped crystal's own electrons and holes change the coefficient by 10 μV/K or more up to 10¹⁸ per cm³ at 900 K, and the second set's often at heavier doping and lower temperature too. Those values hang on the gap, and on giving electrons and holes the same relaxation time. r²SCAN usually makes a gap too narrow. HSE06 gives these bands a gap of 1.61 eV.", "The bands have a gap of 0.99 eV, against a gap of 0.99 eV without spin–orbit coupling.", "Within 0.3 eV of their top, the valence bands have maxima at Γ (one valley).", "The sums count the calculated bands' states within 1.2 eV of the band edges, with BoltzTraP2's limit on the Fermi function's argument (fd._FD_XMAX) set to 60. For the second set, our script finds the mean squared velocity at each energy in bins of 0.005 meV, on up to eight randomly shifted k-meshes.", "BoltzTraP2 interpolated the bands from 337 k-points that symmetry leaves distinct, and misses further points near the edges by about 1 meV. The crystal's lattice planes lie up to 8.5 Å apart, so each k-point near a band edge was put on a line of 12 across the zone, at right angles to those planes. As a check, the sums were repeated with lines of half as many, and with a Fourier series that is smoother from one line to the next, each time with other random shifts. That changes the given tables of Seebeck coefficients and conductivities by 3% or less, with a coefficient's size taken as at least 86 μV/K and at most 500.", "The undoped values hang on the gap, and the coefficient above all on the assumption that electrons and holes have the same relaxation time. At 600 K they hold only for a perfect crystal, since a real one's defects can outnumber so few carriers. At 300 K so few carriers cross the gap that they aren't given.", "The values without an axis are for grains of all orientations side by side. In so low a symmetry the axes are the conductivity's principal ones, which are found anew at each doping and temperature. It can conduct under 5% as well along the third as it does at best, so the coefficient there is of little use, and a few carriers of the other sign can set it."]}, "run_times": {"this_property": ["r²SCAN+SOC single point with band energies, 3 runs (12 atoms, 36 k-points): from 13 s (bands at 48 k-points) to 48 s (bands at 79 k-points) on 16 vCPUs, summing to 76 s.", "r²SCAN+SOC single point with band energies (12 atoms, 36 k-points, bands at 148 k-points): 81 s on 16 vCPUs (Intel Xeon).", "BoltzTraP2, band interpolation and Boltzmann transport, 3 runs (12 atoms, 9 bands): from 12 s (337 irreducible k-points) to 15 s (230 irreducible k-points) on 4 vCPUs (AMD EPYC), summing to 41 s.", "BoltzTraP2, band interpolation and search for valleys (12 atoms, 9 bands, 195 irreducible k-points): 3 s on 4 vCPUs (AMD EPYC).", "Together these used 45 vCPU-minutes."]}}